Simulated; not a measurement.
{"formula": "CdSiSb2", "space_group": "I-42d", "property": "point defect", "of": {"defect": "C on Sb's site"}, "method": {"name": "r²SCAN+rVV10 supercell at one k-point, searched from several starting structures in PBEsol, corrected for its size, and set against HSE06's band edges", "program": "VASP 6.6.1, with our DFT code for the band edges and the permittivity, and pydefect 0.10.1 for the correction", "known_error": "Twenty-four acceptors' levels were 0.26 eV from measured ones on average, and mostly too deep; formation energies were 0.5 eV off for Schottky and Frenkel pairs, nearly all in halides, and a like calculation of neutral oxygen vacancies was 0.8 eV off."}, "notes": ["Charges from +1 to −1 were calculated, in a supercell of 48 atoms whose images lie 11.6 Å apart. There, at one mean-value k-point, away from Γ, VASP relaxed eight defect structures with PBEsol, and then, with r²SCAN+rVV10, the best at each charge that the defect held. A relaxation stops, often at its first step in the second functional, once it is predicted to gain under 4 meV more in the first or 8 meV in the second, and that gain is counted. One that runs out of steps may have up to 50 meV left. The size correction (after Kumagai and Oba) uses a static permittivity of 16.0.", "Only the nearest neighbours are listed, so longer bonds may be left out.", "The remaining notes are on the crystal's structure and ground state.", "Without spin–orbit coupling, a narrow gap in r²SCAN+rVV10 of a compound of Sb, Te, Hg or Tl can be too wide as well as too narrow.", "With spin–orbit coupling a gap in r²SCAN+rVV10 is usually too narrow, so it needn't be nearer the real one than the gap without."], "caution": "Some of these results are doubtful; see the notes after them.", "values": {"host_band_gap_eV": 0.94, "stable_charges": [0, -1], "transition_levels": [{"charges": "0/-1", "above_valence_band_eV": 0.01, "below_conduction_band_eV": 0.93, "kind": "shallow acceptor"}], "formation_energy_with_fermi_level_at_valence_band_top_eV": {"0": 2.92, "-1": 2.94}, "formation_energy_with_fermi_level_in_mid_gap_eV": 2.47, "growth_for_these_energies": {"favours_the_defect": "most", "chemical_potentials_from_elements_at_0_K_eV": {"C": -0.65, "Sb": 0.0}, "in_equilibrium_with": ["the phases into which the crystal would decompose, in its place", "elemental Sb", "elemental Si", "solid SiC from the Materials Project"]}}, "structure": {"cell": {"a": 6.318, "c": 11.984}, "sites": [["Cd", "4a", 0, 0, 0], ["Si", "4b", 0, 0, 0.5], ["Sb", "8d", 0.2788, 0.25, 0.125]], "relaxed_in": "r²SCAN+rVV10", "starting_structure": "a calculated one from the Alexandria database"}, "ground_state": {"method": "r²SCAN+rVV10", "program": "our DFT code", "energy_above_hull_meV_per_atom": 79, "magnetic_order": "none"}, "notes_on_the_results": {"notes": ["Aligned by the mean electrostatic potential, HSE06's valence-band top lies 0.16 eV below r²SCAN+rVV10's, and its conduction-band bottom 0.14 eV above r²SCAN+rVV10's, whose gap is 0.64 eV with the supercell's settings. These values leave out spin–orbit coupling, which narrows the ground state's gap by 0.14 eV. Unless it is said below, a deep level stays put while those edges move, so its depth changes by that edge's shift.", "The level (0/−1) is shallow: no deeper state of its hole was found by a search that began in PBEsol, and a hydrogen-like model with a calculated band mass of 0.24 free-electron masses binds it by roughly 0.013 eV.", "At a charge of −1, it has 2 Si at 1.87 Å and 2 Cd at 2.33 Å, where Sb had 2 Si at 2.59 Å and 2 Cd at 2.80 Å, and lies 0.3 Å off the site.", "These energies put the crystal 79 meV per atom above its competing phases of other formulas, so it is taken as level with them, which narrows the chemical potentials' range or fixes them.", "With the Fermi level at the valence-band top, the formation energy is 4.40 eV at a charge of +1. By these runs that charge is never stable, and in a larger cell the defect may not keep it.", "No growth is in equilibrium with so unstable a crystal. Its own atoms' chemical potentials are on average 0.08 eV higher than those that are used, and one element's may be many times that, which would shift the formation energies, but not the levels."]}, "run_times": {"this_property": ["Our DFT code, r²SCAN single point, 2 runs (8 atoms): 6 s (36 k-points) and 9 s (200 k-points) on 4 vCPUs (AMD EPYC).", "Our DFT code, r²SCAN single point with band energies, 2 runs (8 atoms, 5×5×5 k-mesh): 9 s (bands at 3 k-points) and 19 s (bands at 61 k-points) on 4 vCPUs (AMD EPYC).", "Our DFT code, HSE06 single point with band energies (8 atoms, 75 k-points, bands at 2 k-points): 62 s on 16 vCPUs (AMD EPYC).", "Our DFT code, r²SCAN single point with band energies (8 atoms, 75 k-points, bands at 4 k-points): 15 s on 4 vCPUs (Intel Xeon).", "Our DFT code, r²SCAN DFPT Γ-point phonons, permittivity and Born charges with their ground state (8 atoms, 200 k-points, further k-points of its own for the field's response): 1.9 min on 16 vCPUs (Intel Xeon).", "pydefect, finite-size charge corrections, 7 runs: 2 to 3 s each on 4 vCPUs, summing to 18 s.", "Its runs, timed or not, include those on the perfect crystal, and any on an element, but not those behind its hull of competing phases."]}}